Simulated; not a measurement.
{"formula": "Zr2Rh5Sn", "space_group": "Pbam", "property": "orbital make-up of the electronic states", "method": {"name": "r²SCAN, with Löwdin's projections of the states", "program": "our DFT code", "known_error": "In our tests on 61 crystals, our DFT code and VASP agreed within 0.05 eV on a centre and 1 point on a share nine times in ten, but another choice of orbitals often changes a share by 10 to 60% of itself, and typically moves a centre by 0.1 eV, or by 0.3 for an early metal's d and 0.7 for a metal's p."}, "notes": ["Our DFT code projects the states on free atoms' orbitals, made orthogonal by Löwdin's method, and our own script averages over energy, so counts and shares are approximate.", "A shell's centre is the mean energy of the middle 80% of its filled states, over all its element's atoms, and its marks are the means around their 10% and 90% points. Its count includes its share of the bonds, so a formally empty shell has one too.", "Energies are from the Fermi level, and states are counted down to −12 eV, or −17 for Zr 4d, Sn 5s and Sn 5p. A shell may have gaps between its marks, so its centre is a mean and needn't be a level. Weight in a distant band can pull a mark far out, and the centre too.", "Densities of states are of both spins, and are converged to about 5%, except beside narrow peaks and in dips. Those at the Fermi level are averaged over about 0.1 eV, so beside a steep edge they take in its tail.", "The rest of the states lies in shells that aren't named, such as most elements' outer s, or in no orbital, as between the atoms. Most metals' empty p shells aren't projected on, so their neighbours' counts and shares take in part of that weight.", "These states are calculated without spin–orbit coupling, which would split Sn 5p."], "structure": {"cell": {"a": 5.605, "b": 11.075, "c": 4.119}, "sites": [["Zr", "4g", 0.184, 0.1416, 0], ["Rh", "2b", 0, 0, 0.5], ["Rh", "4g", 0.2059, 0.3851, 0], ["Rh", "4h", 0.0584, 0.7483, 0.5], ["Sn", "2d", 0, 0.5, 0.5]], "relaxed_in": "r²SCAN", "starting_structure": "a calculated one from the Alexandria database"}, "values": {"filled_shells": {"Zr 4d": {"electrons_per_atom": 2.8, "centre_eV": -3.08, "lower_mark_eV": -5.0, "upper_mark_eV": -1.0}, "Rh 4d": {"electrons_per_atom": 8.4, "centre_eV": -2.61, "lower_mark_eV": -4.5, "upper_mark_eV": -0.9}, "Sn 5s": {"electrons_per_atom": 1.2, "centre_eV": -8.67, "lower_mark_eV": -9.4, "upper_mark_eV": -4.3}, "Sn 5p": {"electrons_per_atom": 2.8, "centre_eV": -3.87, "lower_mark_eV": -5.6, "upper_mark_eV": -1.1}}, "states_at_the_fermi_level_per_eV_per_atom": 0.44, "mean_states_per_eV_per_atom_in_ranges_from_the_fermi_level": {"−1.5 to 0 eV": 0.95, "−0.3 to 0 eV": 0.51, "0 to 0.3 eV": 0.34, "0 to 1.5 eV": 0.34}, "shares_at_the_fermi_level_percent": {"Rh 4d": 80, "Zr 4d": 8, "Sn 5p": 4, "the rest": 8}, "states_at_the_fermi_level_per_eV_per_atom_of_its_element": {"Zr 4d": 0.14, "Rh 4d": 0.56, "Sn 5s": 0.015, "Sn 5p": 0.14}}, "ground_state": {"method": "r²SCAN", "program": "our DFT code", "energy_above_hull_meV_per_atom": 0, "magnetic_order": "none"}, "notes_on_the_results": {"notes": ["Within 1.5 eV of the Fermi level the density of states, per eV and atom and averaged over about 0.1 eV, is highest (1.34) at −1.15 eV. Within 1.5 eV of the Fermi level it is lowest (0.037) at +0.65 eV."]}, "run_times": {"this_property": ["Our DFT code, r²SCAN single point with density of states (16 atoms, 252 k-points, 1,152-point k-mesh for the density of states): 2.2 min on 16 vCPUs (Intel Xeon)."]}}